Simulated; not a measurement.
{"formula": "C22H20CuN4O6", "space_group": "P-1", "property": "band gap and magnetic moments under pressure", "method": {"name": "r²SCAN+rVV10, from cells of slightly less and more volume with the shape and atoms relaxed, at 0 K", "program": "dft", "known_error": "In our tests of r²SCAN on nine mostly stiff crystals without moments, the gap's dE/d ln V was on average 1.0 eV from the measured one and its dE/dP 7 meV per GPa, though a soft crystal's error per GPa can be many times that, and those tests say nothing of a magnet's slopes."}, "notes": ["Its molecules, chains or layers are only weakly bound to one another, so the modulus, and any slope per GPa, is rough.", "The remaining notes are on the crystal's structure and ground state.", "r²SCAN binds monovalent Cu in oxides too weakly against divalent Cu and the metal, by about 0.1 eV for each Cu atom in our test against measurement. So it makes Cu₂O unstable against CuO and Cu, though the real one is stable.", "Without a U, the gap in r²SCAN+rVV10 of a compound with moments on an open d shell can be several times too narrow.", "r²SCAN+rVV10 can choose the wrong magnetic order, or give one to a crystal that really has none."], "caution": "Some of these results are doubtful; see the notes after them.", "structure": {"cell": {"a": 5.247, "b": 9.942, "c": 10.73, "alpha": 66.53, "beta": 75.11, "gamma": 87.49}, "sites": [["N", "2i", 0.1979, 0.8034, 0.5763], ["N", "2i", 0.2176, 0.8346, 0.9821], ["H", "2i", 0.0209, 0.8129, 0.8472], ["H", "2i", 0.2034, 0.5802, 0.854], ["H", "2i", 0.2413, 0.5445, 0.3441], ["H", "2i", 0.2474, 0.0983, 0.3129], ["H", "2i", 0.3005, 0.4594, 0.5147], ["H", "2i", 0.3402, 0.3821, 0.8762], ["H", "2i", 0.4466, 0.8416, 0.1111], ["H", "2i", 0.502, 0.0271, 0.3979], ["H", "2i", 0.4922, 0.4186, 0.3749], ["H", "2i", 0.4732, 0.9862, 0.2555], ["Cu", "1a", 0, 0, 0], ["C", "2i", -0.0017, 0.7968, 0.4149], ["C", "2i", 0.0668, 0.165, 0.7203], ["C", "2i", 0.1016, 0.3213, 0.4613], ["C", "2i", 0.1576, 0.7625, 0.9101], ["C", "2i", 0.1872, 0.8704, 0.4453], ["C", "2i", 0.2645, 0.6319, 0.9142], ["C", "2i", 0.2943, 0.4442, 0.4206], ["C", "2i", 0.3635, 0.0032, 0.3484], ["C", "2i", 0.3989, 0.7812, 0.0546], ["C", "2i", 0.4451, 0.5711, 0.9942], ["C", "2i", 0.483, 0.3477, 0.938], ["O", "2i", 0.0114, 0.6801, 0.6368], ["O", "2i", 0.0573, 0.9551, 0.1808], ["O", "2i", 0.2238, 0.2426, 0.7363]], "relaxed_in": "r²SCAN+rVV10", "starting_structure": "a measured one from the Crystallography Open Database"}, "values": {"gap_slope_with_pressure_meV_per_GPa": -33.1, "gap_slope_with_log_volume_eV": 0.42, "least_direct_gap_slope_with_log_volume_eV": 0.06, "log_moment_slope_with_log_volume": null, "hydrostatic_bulk_modulus_GPa": 12.7}, "ground_state": {"method": "r²SCAN+rVV10", "program": "dft", "energy_above_hull_meV_per_atom": 260, "band_gap_eV": 1.75, "magnetic_order": "ferromagnetic", "kind_of_order_is_decided_in_this_method": false}, "notes_on_the_results": {"notes": ["With 2% less and more volume (steps of 0.02 in ln V), and the shape and atoms relaxed, in the same magnetic order, the pressure changes by +0.28 and −0.23 GPa, which is a bulk modulus of 12.7 GPa. Each 1% of volume changes a by 1.02%, b by −0.27% and c by 0.12%, and the angles too.", "The r²SCAN+rVV10 gap changes by −8 meV when squeezed and by +9 meV when stretched, so dE/d ln V is 0.42 eV and dE/dP is −33.1 meV per GPa.", "The least direct gap changes by 0 meV when squeezed and by +3 meV when stretched, so its dE/d ln V is 0.06 eV and its dE/dP is −4.7 meV per GPa. The two sides differ, so that slope is rough.", "The moments are too weak for a slope, at 0.023 μB per atom. From the squeezed cell to the stretched one, the integral of the spin density's size is 0.023, 0.023 and 0.023 μB per atom.", "A slope of under 1 eV in the volume is within the method's error, so even its sign is unsure.", "The remaining notes are on the crystal's structure and ground state.", "Its volume ends 5% smaller and its cell's a ends 9% shorter than in the measured structure from which it began. The calculation leaves out thermal and zero-point expansion.", "The magnetic order is undecided, since the lowest states are too close to rank with confidence."]}, "run_times": {"this_property": ["r²SCAN+rVV10 relaxation in a fixed cell, 11 runs (53 atoms, 96 k-points, spin-polarised): from 66 s (1 step) to 3.6 min (10 steps) on 16 vCPUs (AMD EPYC), summing to 26 min.", "r²SCAN+rVV10 single point with band energies, 3 runs (53 atoms, 96 k-points, spin-polarised): from 58 s (bands at 49 k-points) to 74 s (bands at 78 k-points) on 16 vCPUs (AMD EPYC), summing to 3.3 min.", "Together these used 7.9 vCPU-hours."]}}